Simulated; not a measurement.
{"series": "Sn on As's site in different crystals", "what_changes": "the host, in order of its band gap", "about": "These values are gathered from the members' own records, and the series may have further members that aren't given here. A pair of members is compared in the methods that have both. The methods disagree on it if two put it in opposite orders, each by more than any stated margin, and it's otherwise too close to tell if one is within that margin. Signs are counted likewise. A percentage is null where the mean size is within the margin. Agreement between methods doesn't show that they're right.", "quantities": [{"quantity": "the donor level, at which it stops being positive, in eV below the conduction-band bottom", "methods_and_checks": ["Each member is one guest atom in a supercell at one k-point, corrected for the cell's size, and usually by a larger cell in r²SCAN, which in narrow gaps has four. With VASP its structures were searched for in PBEsol and relaxed in r²SCAN, with rVV10 where that is named. The hybrids HSE06 and DD-RSH-CAM, in our DFT code, start mainly from those and from each other's, and r²SCAN's levels are set against HSE06's band edges, so the three aren't independent. Spin–orbit coupling is left out. Where an element has several sites, members may be on different ones. A value that isn't settled is left out, and the members' own records have further doubts. On 104 measured levels r²SCAN was 14% of the gap off on average, which passed our mark. It missed on 3d metals on a site and in Ge. On 105 measured levels HSE06 was 13% of the gap off on average, which passed our mark. It missed on 3d metals on a site, on interstitials and in Ge. On 98 measured levels DD-RSH-CAM was 16% of the gap off on average, which passed our mark. It missed on 3d metals on a site, on interstitials, in Ge, on single acceptors, on interstitial hydrogen and on 3d metals. The tests of the method as it's run here weren't blind: the calculation, and our rules for which values count, were refined after results on those cases had been seen, though nothing was fitted to them. In earlier blind tests against measurement, all three passed our mark on hydrogen and missed it on single donors, and r²SCAN passed it on 3d metals and missed it on single acceptors. A level in the gap is never negative, so the tally of signs says nothing here."], "members": [{"member": "InAs (F-43m)", "note": "It isn't settled in r²SCAN+rVV10.", "HSE06": 0.34, "DD-RSH-CAM": 0.38}, {"member": "As2Te3 (C2/m)", "r²SCAN+rVV10": 0.34, "HSE06": 0.3, "DD-RSH-CAM": 0.26}, {"member": "In3AlAs4 (P-43m)", "note": "It isn't settled in r²SCAN+rVV10.", "HSE06": 0.93, "DD-RSH-CAM": 0.99}, {"member": "As2Se3 (C2/m)", "note": "It is (+1/−1) in HSE06 and DD-RSH-CAM. It is probably shallower than is given in r²SCAN+rVV10.", "r²SCAN+rVV10": 0.1, "HSE06": 0.19, "DD-RSH-CAM": 0.16}, {"member": "GaAs (F-43m)", "r²SCAN": 1.32, "HSE06": 1.11, "DD-RSH-CAM": 1.25}, {"member": "Al2SbAs (P-4m2)", "note": "None is counted, though there may be one, in r²SCAN+rVV10 and HSE06. It isn't settled in DD-RSH-CAM. At a charge of +1 the larger supercell gave no usable energy for its lowest state."}, {"member": "Ga7AlAs8 (F-43m)", "note": "None was found in r²SCAN. None is counted, though there may be one, in HSE06 and DD-RSH-CAM."}, {"member": "Al4Sb3As (P-43m)", "note": "None was found in each method."}, {"member": "Ga3AlAs4 (P-43m)", "r²SCAN": 1.57, "HSE06": 1.59, "DD-RSH-CAM": 1.73}, {"member": "BAs (F-43m)", "note": "None was found in r²SCAN. None is counted, though there may be one, in HSE06. It isn't settled in DD-RSH-CAM."}, {"member": "Al8SbAs7 (F-43m)", "note": "None is counted, though there may be one, in r²SCAN.", "HSE06": 1.38, "DD-RSH-CAM": 1.41}, {"member": "GaAlAs2 (P-4m2)", "note": "None is counted, though there may be one, in each method."}, {"member": "As2Se3 (P2_1/c)", "r²SCAN+rVV10": 1.37, "HSE06": 1.3, "DD-RSH-CAM": 1.35}, {"member": "AlAs (F-43m)", "r²SCAN": 1.73, "HSE06": 1.79, "DD-RSH-CAM": 1.83}, {"member": "InAl3As4 (P-43m)", "note": "It isn't settled in r²SCAN.", "HSE06": 1.88, "DD-RSH-CAM": 1.9}], "agreement": {"margin": 0.05, "all methods": {"on_each_member's_sign": {"agree": 10, "disagree": 0}, "on_each_pair's_order": {"agree": 44, "disagree": 0, "too_close_to_tell": 1}}, "DD-RSH-CAM against HSE06": {"on_each_member's_sign": {"agree": 10, "disagree": 0}, "on_each_pair's_order": {"agree": 44, "disagree": 0, "too_close_to_tell": 1}, "mean_difference": 0.045, "mean_absolute_difference_as_percent_of_the_mean_size": 5.5, "mean_absolute_difference_in_changes_between_members_as_percent_of_their_mean_size": 9.2}, "r²SCAN+rVV10 against HSE06": {"on_each_member's_sign": {"agree": 3, "disagree": 0}, "on_each_pair's_order": {"agree": 3, "disagree": 0}, "mean_difference": 0.00667, "mean_absolute_difference_as_percent_of_the_mean_size": 11.2, "mean_absolute_difference_in_changes_between_members_as_percent_of_their_mean_size": 14.4}, "r²SCAN against HSE06": {"on_each_member's_sign": {"agree": 3, "disagree": 0}, "on_each_pair's_order": {"agree": 3, "disagree": 0}, "mean_difference": 0.0433, "mean_absolute_difference_as_percent_of_the_mean_size": 6.5, "mean_absolute_difference_in_changes_between_members_as_percent_of_their_mean_size": 39.7}}}, {"quantity": "the acceptor level, at which it turns negative, in eV above the valence-band top", "methods_and_checks": ["Each member is one guest atom in a supercell at one k-point, corrected for the cell's size, and usually by a larger cell in r²SCAN, which in narrow gaps has four. With VASP its structures were searched for in PBEsol and relaxed in r²SCAN, with rVV10 where that is named. The hybrids HSE06 and DD-RSH-CAM, in our DFT code, start mainly from those and from each other's, and r²SCAN's levels are set against HSE06's band edges, so the three aren't independent. Spin–orbit coupling is left out. Where an element has several sites, members may be on different ones. A value that isn't settled is left out, and the members' own records have further doubts. On 104 measured levels r²SCAN was 14% of the gap off on average, which passed our mark. It missed on 3d metals on a site and in Ge. On 105 measured levels HSE06 was 13% of the gap off on average, which passed our mark. It missed on 3d metals on a site, on interstitials and in Ge. On 98 measured levels DD-RSH-CAM was 16% of the gap off on average, which passed our mark. It missed on 3d metals on a site, on interstitials, in Ge, on single acceptors, on interstitial hydrogen and on 3d metals. The tests of the method as it's run here weren't blind: the calculation, and our rules for which values count, were refined after results on those cases had been seen, though nothing was fitted to them. In earlier blind tests against measurement, all three passed our mark on hydrogen and missed it on single donors, and r²SCAN passed it on 3d metals and missed it on single acceptors. A level in the gap is never negative, so the tally of signs says nothing here."], "members": [{"member": "InAs (F-43m)", "note": "It rests on a trapped carrier's orbital in r²SCAN+rVV10.", "r²SCAN+rVV10": 0.4, "HSE06": 0.37, "DD-RSH-CAM": 0.44}, {"member": "As2Te3 (C2/m)", "r²SCAN+rVV10": 0.49, "HSE06": 0.47, "DD-RSH-CAM": 0.38}, {"member": "In3AlAs4 (P-43m)", "note": "It rests on a trapped carrier's orbital in r²SCAN+rVV10.", "r²SCAN+rVV10": 0.53, "HSE06": 0.51, "DD-RSH-CAM": 0.57}, {"member": "As2Se3 (C2/m)", "note": "It is (+1/−1) in HSE06 and DD-RSH-CAM. None is counted, though there may be one, in r²SCAN+rVV10.", "HSE06": 0.83, "DD-RSH-CAM": 0.77}, {"member": "GaAs (F-43m)", "r²SCAN": 0.38, "HSE06": 0.31, "DD-RSH-CAM": 0.4}, {"member": "Al2SbAs (P-4m2)", "note": "At a charge of +1 the larger supercell gave no usable energy for its lowest state.", "r²SCAN+rVV10": 0.52, "HSE06": 0.42, "DD-RSH-CAM": 0.48}, {"member": "Ga7AlAs8 (F-43m)", "note": "A spread carrier makes it less sure in HSE06 and DD-RSH-CAM.", "r²SCAN": 0.3, "HSE06": 0.42, "DD-RSH-CAM": 0.5}, {"member": "Al4Sb3As (P-43m)", "r²SCAN+rVV10": 0.41, "HSE06": 0.29, "DD-RSH-CAM": 0.34}, {"member": "Ga3AlAs4 (P-43m)", "r²SCAN": 0.43, "HSE06": 0.4, "DD-RSH-CAM": 0.47}, {"member": "BAs (F-43m)", "note": "A spread carrier makes it less sure in HSE06. It isn't settled in DD-RSH-CAM.", "r²SCAN": 0.23, "HSE06": 0.32}, {"member": "Al8SbAs7 (F-43m)", "r²SCAN": 0.85, "HSE06": 0.76, "DD-RSH-CAM": 0.84}, {"member": "GaAlAs2 (P-4m2)", "note": "It rests on a trapped carrier's orbital in r²SCAN.", "r²SCAN": 0.58, "HSE06": 0.51, "DD-RSH-CAM": 0.61}, {"member": "As2Se3 (P2_1/c)", "r²SCAN+rVV10": 0.82, "HSE06": 0.84, "DD-RSH-CAM": 0.92}, {"member": "AlAs (F-43m)", "r²SCAN": 0.91, "HSE06": 0.82, "DD-RSH-CAM": 0.93}, {"member": "InAl3As4 (P-43m)", "note": "It rests on a trapped carrier's orbital in r²SCAN.", "r²SCAN": 0.77, "HSE06": 0.71, "DD-RSH-CAM": 0.8}], "agreement": {"margin": 0.05, "all methods": {"on_each_member's_sign": {"agree": 15, "disagree": 0}, "on_each_pair's_order": {"agree": 70, "disagree": 4, "too_close_to_tell": 24}}, "DD-RSH-CAM against HSE06": {"on_each_member's_sign": {"agree": 14, "disagree": 0}, "on_each_pair's_order": {"agree": 68, "disagree": 3, "too_close_to_tell": 20}, "mean_difference": 0.0564, "mean_absolute_difference_as_percent_of_the_mean_size": 14.2, "mean_absolute_difference_in_changes_between_members_as_percent_of_their_mean_size": 23.9}, "r²SCAN against HSE06": {"on_each_member's_sign": {"agree": 8, "disagree": 0}, "on_each_pair's_order": {"agree": 23, "disagree": 1, "too_close_to_tell": 4}, "mean_difference": 0.025, "mean_absolute_difference_as_percent_of_the_mean_size": 14.6, "mean_absolute_difference_in_changes_between_members_as_percent_of_their_mean_size": 36.8}, "r²SCAN+rVV10 against HSE06": {"on_each_member's_sign": {"agree": 6, "disagree": 0}, "on_each_pair's_order": {"agree": 10, "disagree": 0, "too_close_to_tell": 5}, "mean_difference": 0.045, "mean_absolute_difference_as_percent_of_the_mean_size": 10.7, "mean_absolute_difference_in_changes_between_members_as_percent_of_their_mean_size": 29.5}}}, {"quantity": "formation energy from the elements at 0 K, with the Fermi level in mid-gap, in eV", "methods_and_checks": ["The guest comes from its element at 0 K, and any atom that it replaces returns to its own, so no compound limits their chemical potentials. The Fermi level is in the middle of HSE06's gap, and each method has its own lowest charge there. The elements have r²SCAN's structures and magnetic orders in each method, but for weak moments and moves worth under 0.05 eV, and any change that r²SCAN found in a larger supercell is added in each. Unless it's noted otherwise, the r²SCAN and rev-vdW-DF2 values are VASP's, shifted by our DFT code's difference from it on single points in r²SCAN. The HSE06 value comes from the same code and supercells as its levels, with no dispersion forces. The rev-vdW-DF2 value comes from single points in VASP on r²SCAN's structures and spins, at each charge within 0.5 eV of the lowest in r²SCAN. HSE06's and rev-vdW-DF2's formation energies haven't been checked against measurements."], "members": [{"member": "InAs (F-43m)", "r²SCAN+rVV10": 1.74, "HSE06": 1.87}, {"member": "As2Te3 (C2/m)", "r²SCAN+rVV10": -0.3, "HSE06": -0.26, "rev-vdW-DF2": -0.16}, {"member": "In3AlAs4 (P-43m)", "note": "The charge in mid-gap is 0 in r²SCAN+rVV10, −1 in HSE06.", "r²SCAN+rVV10": 1.98, "HSE06": 2.08}, {"member": "As2Se3 (C2/m)", "r²SCAN+rVV10": -0.65, "HSE06": -0.63, "rev-vdW-DF2": -0.39}, {"member": "GaAs (F-43m)", "r²SCAN": 1.74, "HSE06": 1.85, "rev-vdW-DF2": 1.6}, {"member": "Al2SbAs (P-4m2)", "note": "At a charge of +1 the larger supercell gave no usable energy for its lowest state.", "r²SCAN+rVV10": 2.04, "HSE06": 2.02, "rev-vdW-DF2": 1.89}, {"member": "Ga7AlAs8 (F-43m)", "r²SCAN": 1.74, "HSE06": 1.85, "rev-vdW-DF2": 1.58}, {"member": "Al4Sb3As (P-43m)", "r²SCAN+rVV10": 1.75, "HSE06": 1.72, "rev-vdW-DF2": 1.61}, {"member": "Ga3AlAs4 (P-43m)", "r²SCAN": 1.9, "HSE06": 1.97, "rev-vdW-DF2": 1.73}, {"member": "BAs (F-43m)", "r²SCAN": 2.05, "HSE06": 2.03, "rev-vdW-DF2": 1.92}, {"member": "Al8SbAs7 (F-43m)", "note": "The charge in mid-gap is 0 in r²SCAN, −1 in HSE06, 0 in rev-vdW-DF2.", "r²SCAN": 2.54, "HSE06": 2.5, "rev-vdW-DF2": 2.32}, {"member": "GaAlAs2 (P-4m2)", "r²SCAN": 2.13, "HSE06": 2.16, "rev-vdW-DF2": 1.93}, {"member": "As2Se3 (P2_1/c)", "r²SCAN+rVV10": -0.1, "HSE06": 0.04, "rev-vdW-DF2": -0.09}, {"member": "AlAs (F-43m)", "r²SCAN": 2.75, "HSE06": 2.68, "rev-vdW-DF2": 2.51}, {"member": "InAl3As4 (P-43m)", "r²SCAN": 2.22, "HSE06": 2.19, "rev-vdW-DF2": 1.99}], "agreement": {"margin": 0.1, "all methods": {"on_each_member's_sign": {"agree": 14, "disagree": 0, "too_close_to_tell": 1}, "on_each_pair's_order": {"agree": 75, "disagree": 0, "too_close_to_tell": 14}}, "rev-vdW-DF2 against HSE06": {"on_each_member's_sign": {"agree": 12, "disagree": 0, "too_close_to_tell": 1}, "on_each_pair's_order": {"agree": 66, "disagree": 0, "too_close_to_tell": 12}, "mean_difference": -0.129, "mean_absolute_difference_as_percent_of_the_mean_size": 10.8, "mean_absolute_difference_in_changes_between_members_as_percent_of_their_mean_size": 13.3}, "r²SCAN against HSE06": {"on_each_member's_sign": {"agree": 8, "disagree": 0}, "on_each_pair's_order": {"agree": 24, "disagree": 0, "too_close_to_tell": 4}, "mean_difference": -0.02, "mean_absolute_difference_as_percent_of_the_mean_size": 2.8, "mean_absolute_difference_in_changes_between_members_as_percent_of_their_mean_size": 24.0}, "r²SCAN+rVV10 against HSE06": {"on_each_member's_sign": {"agree": 6, "disagree": 0, "too_close_to_tell": 1}, "on_each_pair's_order": {"agree": 19, "disagree": 0, "too_close_to_tell": 2}, "mean_difference": -0.0543, "mean_absolute_difference_as_percent_of_the_mean_size": 5.6, "mean_absolute_difference_in_changes_between_members_as_percent_of_their_mean_size": 6.1}}}]}